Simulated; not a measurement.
{"formula": "C8H8CaO8", "space_group": "P-1", "property": "electric field gradients and quadrupole couplings", "method": {"name": "r²SCAN+rVV10", "program": "dft", "known_error": "In our tests on 74 crystals, 83 quadrupole couplings of various elements lay typically 10% from the measured ones, and within 25% four times in five, though small ones can be far off."}, "notes": ["The gradients are for atoms at rest. Vzz is the tensor's principal value of largest size. A coupling is the size of eQVzz/h, for the isotope's tabulated quadrupole moment Q (Stone, IAEA, INDC(NDS)-0833, 2021). A site's number counts its element's sites in the structure's order.", "Our tests had no ²H. Where water or a CH₃, NH₃ or NH₄ group turns, a measured coupling is an average, and can be far smaller.", "The remaining notes are on the crystal's structure and ground state.", "The gap in r²SCAN+rVV10 is typically 20 to 30% too narrow, by our tests."], "caution": "Some of these results are doubtful; see the notes after them.", "values": {"sites": {"Ca": {"Vzz_1e21_V_per_m2": 1.33, "asymmetry": 0.71, "isotope": "43Ca", "quadrupole_coupling_size_MHz": 1.31, "highest_NQR_line_MHz": 0.266}, "H1": {"Vzz_1e21_V_per_m2": 3.6, "asymmetry": 0.12, "isotope": "2H", "quadrupole_coupling_size_MHz": 0.249, "highest_NQR_line_MHz": 0.194}, "H2": {"Vzz_1e21_V_per_m2": 2.39, "asymmetry": 0.2, "isotope": "2H", "quadrupole_coupling_size_MHz": 0.165, "highest_NQR_line_MHz": 0.132}, "H3": {"Vzz_1e21_V_per_m2": 2.84, "asymmetry": 0.07, "isotope": "2H", "quadrupole_coupling_size_MHz": 0.197, "highest_NQR_line_MHz": 0.151}, "H4": {"Vzz_1e21_V_per_m2": 2.09, "asymmetry": 0.23, "isotope": "2H", "quadrupole_coupling_size_MHz": 0.145, "highest_NQR_line_MHz": 0.117}, "H5": {"Vzz_1e21_V_per_m2": 3.91, "asymmetry": 0.1, "isotope": "2H", "quadrupole_coupling_size_MHz": 0.27, "highest_NQR_line_MHz": 0.21}, "H6": {"Vzz_1e21_V_per_m2": 3.86, "asymmetry": 0.1, "isotope": "2H", "quadrupole_coupling_size_MHz": 0.267, "highest_NQR_line_MHz": 0.207}, "H7": {"Vzz_1e21_V_per_m2": 2.89, "asymmetry": 0.07, "isotope": "2H", "quadrupole_coupling_size_MHz": 0.2, "highest_NQR_line_MHz": 0.153}, "H8": {"Vzz_1e21_V_per_m2": 3.58, "asymmetry": 0.12, "isotope": "2H", "quadrupole_coupling_size_MHz": 0.247, "highest_NQR_line_MHz": 0.193}, "C1": {"Vzz_1e21_V_per_m2": 3.57, "asymmetry": 0.4}, "C2": {"Vzz_1e21_V_per_m2": 2.31, "asymmetry": 0.05}, "C3": {"Vzz_1e21_V_per_m2": 1.72, "asymmetry": 0.51}, "C4": {"Vzz_1e21_V_per_m2": 3.8, "asymmetry": 0.32}, "C5": {"Vzz_1e21_V_per_m2": -3.25, "asymmetry": 0.14}, "C6": {"Vzz_1e21_V_per_m2": -3.26, "asymmetry": 0.21}, "C7": {"Vzz_1e21_V_per_m2": 2.32, "asymmetry": 0.06}, "C8": {"Vzz_1e21_V_per_m2": 1.76, "asymmetry": 0.52}, "O1": {"Vzz_1e21_V_per_m2": -11.2, "asymmetry": 0.91, "Vzz_axis": "at 88° to its shortest bond (to C)", "isotope": "17O", "quadrupole_coupling_size_MHz": 6.94, "highest_NQR_line_MHz": 1.86}, "O2": {"Vzz_1e21_V_per_m2": -11.5, "asymmetry": 0.72, "Vzz_axis": "at 87° to its shortest bond (to C)", "isotope": "17O", "quadrupole_coupling_size_MHz": 7.1, "highest_NQR_line_MHz": 1.97}, "O3": {"Vzz_1e21_V_per_m2": -14.1, "asymmetry": 0.82, "Vzz_axis": "at 89° to the line to its nearest atom, an H", "isotope": "17O", "quadrupole_coupling_size_MHz": 8.76, "highest_NQR_line_MHz": 2.38}, "O4": {"Vzz_1e21_V_per_m2": -12.7, "asymmetry": 0.74, "Vzz_axis": "at 88° to its shortest bond (to C)", "isotope": "17O", "quadrupole_coupling_size_MHz": 7.85, "highest_NQR_line_MHz": 2.17}, "O5": {"Vzz_1e21_V_per_m2": 14.9, "asymmetry": 0.59, "Vzz_axis": "at 45° to the line to its nearest atom, an H", "isotope": "17O", "quadrupole_coupling_size_MHz": 9.22, "highest_NQR_line_MHz": 2.61}, "O6": {"Vzz_1e21_V_per_m2": 13.4, "asymmetry": 0.6, "Vzz_axis": "at 60° to the line to its nearest atom, an H", "isotope": "17O", "quadrupole_coupling_size_MHz": 8.28, "highest_NQR_line_MHz": 2.34}, "O7": {"Vzz_1e21_V_per_m2": -13.7, "asymmetry": 0.83, "Vzz_axis": "at 89° to the line to its nearest atom, an H", "isotope": "17O", "quadrupole_coupling_size_MHz": 8.51, "highest_NQR_line_MHz": 2.32}, "O8": {"Vzz_1e21_V_per_m2": -13.5, "asymmetry": 0.48, "Vzz_axis": "at 89° to its shortest bond (to C)", "isotope": "17O", "quadrupole_coupling_size_MHz": 8.35, "highest_NQR_line_MHz": 2.41}}}, "structure": {"cell": {"a": 5.98, "b": 7.472, "c": 10.867, "alpha": 106.15, "beta": 94.31, "gamma": 93.13}, "sites": [["Ca", "2i", 0.1425, 0.0713, 0.1711], ["H", "2i", 0.1523, 0.249, 0.7628], ["H", "2i", 0.143, 0.4688, 0.2106], ["H", "2i", 0.1647, 0.6555, 0.0779], ["H", "2i", 0.1781, 0.822, 0.5977], ["H", "2i", 0.2935, 0.1062, 0.8162], ["H", "2i", 0.2647, 0.8884, 0.3832], ["H", "2i", 0.3512, 0.2512, 0.5887], ["H", "2i", 0.4689, 0.0035, 0.3592], ["C", "2i", 0.1236, 0.5614, 0.6544], ["C", "2i", 0.314, 0.5886, 0.0446], ["C", "2i", 0.3162, 0.5285, 0.5742], ["C", "2i", 0.3549, 0.8194, 0.9204], ["C", "2i", 0.3772, 0.4386, 0.0875], ["C", "2i", 0.4007, 0.6686, 0.5222], ["C", "2i", 0.4169, 0.3604, 0.5504], ["C", "2i", 0.4338, 0.654, 0.9584], ["O", "2i", 0.0352, 0.7167, 0.6676], ["O", "2i", 0.0554, 0.4405, 0.7067], ["O", "2i", 0.1444, 0.1333, 0.7879], ["O", "2i", 0.1692, 0.8778, 0.9599], ["O", "2i", 0.2581, 0.3813, 0.1722], ["O", "2i", 0.307, 0.8357, 0.5438], ["O", "2i", 0.3261, 0.9366, 0.3174], ["O", "2i", 0.4685, 0.8962, 0.8539]], "relaxed_in": "r²SCAN+rVV10", "starting_structure": "a measured one from the Crystallography Open Database"}, "ground_state": {"method": "r²SCAN+rVV10", "program": "dft", "energy_above_hull_meV_per_atom": 122, "magnetic_order": "none"}, "notes_on_the_results": {"notes": ["By Löwdin's projections, O3's p orbital along the axis of Vzz holds 1.94 electrons, and the two across it 1.57 each on average; O5's p orbital along the axis of Vzz holds 1.34 electrons, and the two across it 1.76 each on average; O7's p orbital along the axis of Vzz holds 1.94 electrons, and the two across it 1.57 each on average. These counts move charge from anions to cations, so they compare only between sites with like neighbours, and to about 0.03 electron. In our tests such counts followed large changes of a gradient, but not always those of about 10%.", "Where the asymmetry is near 1, Vzz's sign and axis say little.", "The remaining notes are on the crystal's structure and ground state.", "Its volume ends 6% smaller than in the measured structure from which it began."]}, "run_times": {"this_property": ["r²SCAN+rVV10 single point with electric field gradients (50 atoms, 90 k-points): 20 s on 16 vCPUs (AMD EPYC).", "r²SCAN+rVV10 single point (50 atoms, 90 k-points): 29 s on 16 vCPUs (AMD EPYC).", "Together these used 13 vCPU-minutes."]}}